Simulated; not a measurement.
{"formula": "Tl2SnTeSe", "space_group": "P2_1/m", "property": "orbital make-up of the electronic states", "method": {"name": "r²SCAN+rVV10, with Löwdin's projections of the states", "program": "our DFT code", "known_error": "In our tests on 61 crystals, our DFT code and VASP agreed within 0.05 eV on a centre and 1 point on a share nine times in ten, but another choice of orbitals often changes a share by 10 to 60% of itself, and typically moves a centre by 0.1 eV, or by 0.3 for an early metal's d and 0.7 for a metal's p."}, "notes": ["Our DFT code projects the states on free atoms' orbitals, made orthogonal by Löwdin's method, and our own script averages over energy, so counts and shares are approximate.", "A shell's centre is the mean energy of the middle 80% of its filled states, over all its element's atoms, and its marks are the means around their 10% and 90% points. Its count includes its share of the bonds, so a formally empty shell has one too.", "Energies are from the Fermi level, and states are counted down to −17 eV. A shell may have gaps between its marks, so its centre is a mean and needn't be a level. Weight in a distant band can pull a mark far out, and the centre too.", "Densities of states are of both spins, and are converged to about 5%, except beside narrow peaks and in dips. Those at the Fermi level are averaged over about 0.1 eV, so beside a steep edge they take in its tail.", "The rest of the states lies in shells that aren't named, such as most elements' outer s, or in no orbital, as between the atoms.", "These states are calculated without spin–orbit coupling, which would split Se 4p, Sn 5p, Te 5p and Tl 6p."], "values": {"filled_shells": {"Tl 6s": {"electrons_per_atom": 1.8, "centre_eV": -5.92, "lower_mark_eV": -7.8, "upper_mark_eV": -2.1}, "Tl 6p": {"electrons_per_atom": 1.2, "centre_eV": null, "lower_mark_eV": null, "upper_mark_eV": -2.0}, "Sn 5s": {"electrons_per_atom": 1.6, "centre_eV": -7.3, "lower_mark_eV": -10.8, "upper_mark_eV": -2.1}, "Sn 5p": {"electrons_per_atom": 2.1, "centre_eV": null, "lower_mark_eV": null, "upper_mark_eV": -2.1}, "Te 5s": {"electrons_per_atom": 1.8, "centre_eV": -11.81, "lower_mark_eV": -12.6, "upper_mark_eV": -8.1}, "Te 5p": {"electrons_per_atom": 4.3, "centre_eV": -3.14, "lower_mark_eV": -6.3, "upper_mark_eV": -1.6}, "Se 4p": {"electrons_per_atom": 4.5, "centre_eV": -3.38, "lower_mark_eV": -6.8, "upper_mark_eV": -1.8}}, "states_at_the_fermi_level_per_eV_per_atom": 0.043, "mean_states_per_eV_per_atom_in_ranges_from_the_fermi_level": {"−1.5 to 0 eV": 0.12, "−0.3 to 0 eV": 0.021, "0 to 0.3 eV": 0.14, "0 to 1.5 eV": 0.51}, "shares_at_the_fermi_level_percent": {"Tl 6p": 33, "Sn 5p": 20, "Te 5p": 12, "Se 4p": 9, "Sn 5s": 8, "Tl 6s": 7, "Te 5s": 5, "the rest": 7}, "states_at_the_fermi_level_per_eV_per_atom_of_its_element": {"Tl 6s": 0.007, "Tl 6p": 0.035, "Sn 5s": 0.017, "Sn 5p": 0.043, "Te 5s": 0.011, "Te 5p": 0.025, "Se 4p": 0.02}}, "structure": {"cell": {"a": 7.653, "b": 4.32, "c": 10.209, "beta": 104.38}, "sites": [["Tl", "2e", 0.1424, 0.25, 0.0996], ["Tl", "2e", 0.2728, 0.25, 0.4876], ["Sn", "2e", 0.3975, 0.25, 0.8765], ["Te", "2e", 0.8319, 0.25, 0.2729], ["Se", "2e", 0.6411, 0.25, 0.7288]], "relaxed_in": "r²SCAN+rVV10", "starting_structure": "a calculated one from the Alexandria database"}, "ground_state": {"method": "r²SCAN+rVV10", "program": "our DFT code", "energy_above_hull_meV_per_atom": 20, "magnetic_order": "none"}, "notes_on_the_results": {"notes": ["Part of Tl 6p lies far down, among the s bands, which pull its lower mark down to −12.8 eV, and can pull its centre too, which comes out at −4.86 eV, so neither is given as a value.", "Part of Sn 5p lies far down, among the s bands, which pull its lower mark down to −11.0 eV, and can pull its centre too, which comes out at −4.42 eV, so neither is given as a value.", "Within 1.5 eV of the Fermi level the density of states, per eV and atom and averaged over about 0.1 eV, is highest (0.79) at the upper end of that range. Within 1.5 eV of the Fermi level it is lowest (0.019) at −0.15 eV.", "The remaining notes are on the crystal's structure and ground state.", "Spin–orbit coupling takes the ground state's density of states at the Fermi level from 0.04 to 0.07 per eV per atom."]}, "run_times": {"this_property": ["Our DFT code, r²SCAN+rVV10 single point with density of states (10 atoms, 160 k-points, 945-point k-mesh for the density of states): 33 s on 16 vCPUs (AMD EPYC)."]}}